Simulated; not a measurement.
{"formula": "Mg2Ir3Zn6", "space_group": "C2/m", "property": "Bader charges", "method": {"name": "r²SCAN, with Bader's analysis of the density", "program": "our DFT code", "known_error": "In our tests on over 100 crystals, our DFT code's and VASP's mean charges of an element differed by 0.01 e in the median, and by about 0.3 e at most, in perchlorates, where our DFT code's match a calculation with all the electrons."}, "notes": ["Sites are numbered by element in the order of the structure's list, and are given only where an element's atoms differ by 0.05 e or more.", "A Bader charge is not an oxidation state: in a salt it's usually smaller, and in an alloy it also counts how the atoms share the space.", "Our own script averages the atoms' charges, and gives any maximum of the density on a bond between two like atoms of a non-metal or metalloid to those atoms.", "Electrons between the atoms, as in an electride, count as an atom's unless the density has a maximum there.", "The values leave out spin–orbit coupling."], "values": {"mean_charges_e": {"Mg": 1.6, "Ir": -1.42, "Zn": 0.17}, "charges_of_unlike_sites_e": {"Ir1": -1.33, "Ir2": -1.46, "Zn1": 0.12, "Zn2": 0.18, "Zn3": 0.22}, "mean_basin_volumes_Å3": {"Mg": 5.2, "Ir": 22.8, "Zn": 13.0}}, "structure": {"cell": {"a": 8.892, "b": 3.689, "c": 9.782, "beta": 102.94}, "sites": [["Mg", "4i", 0.1841, 0, 0.2719], ["Ir", "2a", 0, 0, 0], ["Ir", "4i", 0.0886, 0, 0.6445], ["Zn", "4i", 0.2696, 0, 0.9139], ["Zn", "4i", 0.3696, 0, 0.5378], ["Zn", "4i", 0.4522, 0, 0.1752]], "relaxed_in": "r²SCAN", "starting_structure": "a calculated one from the Alexandria database"}, "ground_state": {"method": "r²SCAN", "program": "our DFT code", "energy_above_hull_meV_per_atom": 73, "magnetic_order": "none"}, "run_times": {"this_property": ["Our DFT code, r²SCAN single point with Bader charges (11 atoms, 540 k-points): 27 s on 16 vCPUs (Intel Xeon)."]}}